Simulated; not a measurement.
{"formula": "Ba2Sc2O5", "space_group": "P4/mmm", "property": "elastic stiffness", "method": {"name": "r²SCAN, from the stresses under strains of about 1% with the atoms relaxed, at 0 K", "program": "dft", "known_error": "In our tests of r²SCAN on semiconductors and insulators without moments, the bulk modulus was typically 6% from the measured one (167 crystals), and the shear modulus 4%, mostly too high (57)."}, "notes": ["The constants are the independent ones, in Voigt's notation, with x along a and y in the plane of a and b.", "The first three moduli are a polycrystal's, as Hill's means of Reuss's and Voigt's bounds, and they give the sound speeds and the Debye temperature. The hydrostatic bulk modulus is a single crystal's, in the limit of zero pressure. The minimum conductivity is Cahill's estimate of what vibrations alone would carry in the same solid fully disordered, at high temperature, and isn't the crystal's.", "An elastically stable crystal can still have unstable vibrations.", "The remaining notes are on the crystal's structure and ground state.", "The gap in r²SCAN is typically 20 to 30% too narrow, by our tests."], "caution": "The crystal's structure or ground state is in some doubt; see the notes after the results.", "structure": {"cell": {"a": 4.143, "c": 8.227}, "sites": [["Ba", "1a", 0, 0, 0], ["Ba", "1b", 0, 0, 0.5], ["Sc", "2h", 0.5, 0.5, 0.2389], ["O", "1c", 0.5, 0.5, 0], ["O", "4i", 0, 0.5, 0.2791]], "relaxed_in": "r²SCAN", "starting_structure": "a calculated one from the Alexandria database"}, "values": {"bulk_modulus_GPa": 116, "shear_modulus_GPa": 50.5, "young_modulus_GPa": 132, "poisson_ratio": 0.31, "elastically_stable": true, "elastic_constants_GPa": {"C11": 177, "C12": 140, "C13": 66.8, "C33": 166, "C44": 54.3, "C66": 98.8}, "density_g_per_cm3": 5.23, "hydrostatic_bulk_modulus_GPa": 114, "bulk_modulus_bounds_GPa": [114, 119], "shear_modulus_bounds_GPa": [43.0, 58.0], "universal_anisotropy_index": 1.8, "bulk_over_shear_modulus": 2.31, "young_moduli_along_x_y_z_GPa": [65.9, 65.9, 138], "linear_compressibilities_along_x_y_z_per_TPa": [2.27, 2.27, 4.19], "longitudinal_sound_speed_km_per_s": 5.93, "transverse_sound_speed_km_per_s": 3.11, "mean_sound_speed_km_per_s": 3.48, "debye_temperature_K": 413, "minimum_lattice_thermal_conductivity_W_per_m_K": 1.1}, "ground_state": {"method": "r²SCAN", "program": "dft", "energy_above_hull_meV_per_atom": 48, "magnetic_order": "none"}, "notes_on_the_results": {"notes": ["The remaining notes are on the crystal's structure and ground state.", "Another structure of this formula, one from the Materials Project in space group Pbam, lies 29 meV per atom below the crystal."]}, "run_times": {"this_property": ["r²SCAN relaxation in a fixed cell for the elastic constants, 2 runs (9 atoms, 128 k-points, 4 steps): 8 to 9 s each on 16 vCPUs (AMD EPYC).", "r²SCAN relaxation in a fixed cell for the elastic constants, 3 runs (9 atoms, 128 k-points): from 15 s (2 steps) to 20 s (4 steps) on 4 vCPUs (AMD EPYC), summing to 54 s.", "Together these used 8.1 vCPU-minutes."]}}